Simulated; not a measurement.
{"formula": "SrAg2PuCl8", "space_group": "P-1", "property": "relaxed structure and formation energy", "method": {"name": "r²SCAN+rVV10", "program": "dft", "known_error": "On compounds of Pa to Cm in our tests, with or without rVV10, it missed over 50 measured formation enthalpies by 0.07 to 0.08 eV per atom and 147 volumes by 2.2% on average."}, "notes": ["DFT took every step of the relaxation. No distortion of lower symmetry was looked for, except any that an order of spins or orbitals brings, so the crystal may be unstable against one.", "The values with spin–orbit coupling rest on a further run, with no atom moved and the spins started along c. All the others leave it out. With Pa to Cm we haven't tested the coupling's effect on the formation energy against measurement, and it can differ much between functionals and between programs.", "The hull is built from a list of measured and predicted phases of these elements, in the same method. Most of those were relaxed by a learned potential and then loosely by DFT, which in a few left the potential's cell as it was.", "In our tests the cohesive energies of 22 transition metals missed by 0.4 eV per atom on average, and a compound carries its elements' errors in proportion.", "In our tests the cohesive energies of Th to Cm missed by up to 1 eV per atom.", "The density takes Pu's mass number as 244.", "A label such as Cl1 counts that element's sites, in the structure's order.", "Our list of phases has no other structure of this formula, so none was compared.", "A partly filled 5f shell has several states in r²SCAN, and a calculation can end in one that is up to 0.1 eV per atom above the lowest, with another gap and another ranking of the magnetic orders.", "The moments on plutonium are the spins alone, without the orbital moment, which opposes the spin and is usually as large or larger. The real moments on plutonium, and their order, may be quite different, or they may vanish. With five 5f electrons plutonium's real moment is about 1 μB at most, and with six it is zero, so a larger spin here doesn't mean a larger real moment.", "Plutonium has no stable isotope, so this crystal is radioactive.", "Its gap is called direct or indirect in the zone of the magnetic cell, which is twice as large as the crystal's primitive cell and folds its bands. r²SCAN puts the filled 5f levels of plutonium too high and the empty ones too low, so the real gap may be much wider than r²SCAN's, as it was by 1.5 to 2 eV in our tests of three dioxides.", "r²SCAN+rVV10 can choose the wrong magnetic order, or give one to a crystal that really has none."], "caution": "Some of these results are doubtful; see the notes after them.", "structure": {"cell": {"a": 6.144, "b": 6.343, "c": 8.405, "alpha": 90.11, "beta": 90.33, "gamma": 91.51}, "sites": [["Ag", "2i", 0.4948, 0.4972, 0.7559], ["Sr", "1a", 0, 0, 0], ["Pu", "1b", 0, 0, 0.5], ["Cl", "2i", 0.2366, 0.8398, 0.2729], ["Cl", "2i", 0.2407, 0.8445, 0.7286], ["Cl", "2i", 0.2618, 0.333, 0.5014], ["Cl", "2i", 0.2662, 0.361, 0.0033]], "relaxed_in": "r²SCAN+rVV10", "before_relaxation": {"source": "a calculated one from the Alexandria database", "space_group": "P-1", "cell": {"a": 6.488, "b": 6.637, "c": 8.577, "alpha": 93.71, "beta": 95.82, "gamma": 92.51}, "sites": [["Ag", "2i", 0.4457, 0.4703, 0.7746], ["Sr", "1a", 0, 0, 0], ["Pu", "1b", 0, 0, 0.5], ["Cl", "2i", 0.2109, 0.8359, 0.2835], ["Cl", "2i", 0.2224, 0.8457, 0.734], ["Cl", "2i", 0.2564, 0.3164, 0.5208], ["Cl", "2i", 0.2757, 0.349, 0.0287]]}}, "values": {"formation_energy_eV_per_atom": -1.798, "energy_above_hull_meV_per_atom": 56, "cohesive_energy_eV_per_atom": 3.67, "band_gap_eV": 0.43, "gap_is_direct": true, "least_direct_gap_eV": 0.43, "density_g_per_cm3": 4.21, "volume_Å3_per_atom": 27.29, "magnetic_order": "antiferromagnetic", "kind_of_order_is_decided_in_this_method": false, "net_moment_μB_per_formula_unit": 0.0, "formation_energy_with_spin_orbit_eV_per_atom": -1.806, "band_gap_with_spin_orbit_eV": 0.53, "dimensions_of_bonding": 3, "is_polar": false, "nearest_neighbours_Å": {"Pu–Cl": 2.62, "Ag–Cl": 2.64, "Sr–Cl": 2.78}, "neighbours": {"Ag": "6 Cl at 2.64 to 2.83 Å [AgCl₆ octahedron, angles 78 to 103°]", "Sr": "6 Cl (2 at 2.78 and 4 at 2.91 Å) [SrCl₆ octahedron, angles 76 to 104°]", "Pu": "6 Cl (2 at 2.62 and 4 at 2.63 Å) [PuCl₆ octahedron, angles 86 to 94°]", "Cl1 and Cl2": "1 Pu at 2.63 Å, 1 Ag at 2.74 to 2.75 Å and 1 Sr at 2.91 Å", "Cl3": "1 Pu at 2.62 Å and 2 Ag at 2.75 and 2.83 Å", "Cl4": "2 Ag at 2.64 and 2.65 Å and 1 Sr at 2.78 Å"}, "lowest_mixture_of_other_formulas": [{"formula": "PuCl4", "space_group": "C2/c", "share_of_atoms": 0.417, "formation_energy_eV_per_atom": -2.151, "structure_is_by_analogy": true}, {"formula": "AgCl", "space_group": "Fm-3m", "share_of_atoms": 0.333, "formation_energy_eV_per_atom": -0.673, "structure_is_from": "the Materials Project"}, {"formula": "SrCl2", "space_group": "Pnma", "share_of_atoms": 0.25, "formation_energy_eV_per_atom": -2.932, "structure_is_by_analogy": true}], "energy_above_that_mixture_meV_per_atom": 56}, "notes_on_the_results": {"notes": ["The crystal's structure is within 0.1 Å of space group P2/m.", "Through its 6 Cl, Ag shares edges with 2 Ag, and corners with 4 Sr and 4 Pu. Through its 6 Cl, Sr shares edges with 2 Pu, and corners with 8 Ag. Through its 6 Cl, Pu shares edges with 2 Sr, and corners with 8 Ag.", "Started from a learned potential's guess instead, DFT relaxes the crystal into another form, which isn't clearly lower.", "The formation energy is relative to fcc Ag, fcc Sr (ferromagnetic in r²SCAN+rVV10, unlike the real metal; the moments lower that metal by about 8 meV per Sr atom), distorted δ-Pu (not its usual form, antiferromagnetic in r²SCAN+rVV10, unlike the real metal) and Cl₂ molecules.", "The SrCl₂ in the mixture lies 9 meV per atom below a measured form, which is in space group Fm-3m (COD 1541509).", "The magnetic order is undecided, since the lowest states are too close to rank with confidence.", "The gap depends on the order: in r²SCAN+rVV10 and on the same k-points, another state, with a net moment of 4.0 μB per formula unit, has a gap that is 0.09 eV narrower.", "Spin–orbit coupling changes the gap by at most a third, and on average narrows the direct gaps by under a third of the least one, so the bands are taken not to be inverted by it."]}, "run_times": {"relaxation_and_ground_state": ["The learned potential PET-OMat, first guess at the structure, which DFT may not use (12 atoms): 15 s on 4 vCPUs (AMD EPYC).", "r²SCAN+rVV10 single point, 34 runs (spin-polarised): from 23 s (12 atoms, 45 k-points, light settings) to 6.9 min (12 atoms, 192 k-points) on 16 vCPUs, summing to 43 min.", "r²SCAN+rVV10 relaxation, 8 runs (spin-polarised): from 95 s (12 atoms, 72 k-points, 2 steps) to 21 min (24 atoms, 36 k-points, 15 steps) on 16 vCPUs (Intel Xeon), summing to 64 min.", "r²SCAN+rVV10 relaxation, with its SCF unconverged (12 atoms, 30 k-points, spin-polarised): 1.7 min on 16 vCPUs (Intel Xeon).", "r²SCAN+rVV10 single point with band energies, 3 runs (24 atoms, spin-polarised): from 2.9 min (16 k-points, bands at 14 k-points) to 5.6 min (54 k-points, bands at 140 k-points) on 16 vCPUs (Intel Xeon), summing to 13 min.", "r²SCAN+rVV10+SOC single point with band energies, 2 runs (24 atoms, 16 k-points): 17 min (bands at 14 k-points) and 90 min (with a search for the band edges over many further k-points) on 16 vCPUs (Intel Xeon).", "Together these used 61 vCPU-hours."]}}